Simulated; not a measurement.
{"formula": "WCoP", "space_group": "Pnma", "property": "vacancy", "of": {"defect": "P vacancy", "charge": 0}, "method": {"name": "r²SCAN supercell, relaxed in a fixed cell", "program": "dft", "known_error": "In 25 pure metals the vacancy's energy was 0.3 eV from the measured one on average and up to 1.1 eV off; no alloy or metallic compound was checked, and of magnetic compounds only two oxides, whose O vacancies were 0.3 and 0.9 eV too high."}, "notes": ["It is in a supercell of 72 atoms that repeats every 9.6 Å.", "In the compound the chemical potential of P is at most its element's, and wherever it is lower, the vacancy costs less by as much.", "The values leave out spin–orbit coupling.", "The remaining notes are on the crystal's structure and ground state.", "r²SCAN puts the magnetic metals Cr, Fe and Co too low in energy beside many of their compounds, so one that has been made can seem unstable, most of all where that element is among its competing phases."], "values": {"formation_energy_with_its_atom_put_in_its_element_eV": 2.64, "the_same_with_no_atom_moved_eV": 3.43, "element_as": "black P (space group Cmce; measured enthalpies usually start from red P or else from white P, which lies higher)", "change_of_net_moment_muB": 0.0}, "structure": {"cell": {"a": 5.751, "b": 3.732, "c": 6.679}, "sites": [["W", "4c", 0.0333, 0.25, 0.1682], ["Co", "4c", 0.1396, 0.25, 0.569], ["P", "4c", 0.2681, 0.25, 0.8786]], "relaxed_in": "r²SCAN", "starting_structure": "a calculated one from the Materials Project"}, "ground_state": {"method": "r²SCAN", "program": "dft", "energy_above_hull_meV_per_atom": 7, "magnetic_order": "none"}, "notes_on_the_results": {"notes": ["Relaxing moves the nearest atoms: 4 Co by 0.01 Å outwards on average; 3 W by 0.21 Å inwards on average.", "A learned potential (PET-OMat) gave DFT its first guess, and found no other low minimum by pushing the atoms around this vacancy."]}, "run_times": {"this_property": ["The learned potential PET-OMat, relaxations of a supercell with a vacancy (71 atoms, 1 defect position): 49 s on 16 vCPUs (AMD EPYC).", "r²SCAN relaxation in a fixed cell, 2 runs (18 k-points): 64 s (72 atoms, 4 steps) and 77 s (71 atoms, 5 steps) on 16 vCPUs (AMD EPYC).", "r²SCAN single point, 5 runs: from 48 s (71 atoms, 18 k-points) to 6.0 min (71 atoms, 180 k-points) on 16 vCPUs (AMD EPYC), summing to 15 min.", "r²SCAN single point (12 atoms, 108 k-points): 23 s on 4 vCPUs (AMD EPYC).", "Together these used 4.7 vCPU-hours.", "Its runs, timed or not, include those on the perfect crystal, but not any shared ones behind its element's energy."]}}